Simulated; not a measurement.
{"material": "amorphous SiO₂/largely crystalline HfO₂ with an oxide layer of 50% Ca and 50% Sr", "family": "dipole layers between amorphous silica and largely crystalline hafnia", "design": {"dopant": "Sr", "codopant": "Ca", "share": 50}, "added_cations_1e14_per_cm2": {"Ca": 3.63, "Sr": 3.63}, "method": "Learned potentials made this structure. NEP89 quenched the two films, and PET-MAD relaxed them, and then, with every mass set to 25 u, melted the middle of the stack at 5000 K, held it at 3200 K for 4.5 ps, cooled it to 1400 K in 9 ps and then to 100 K, and relaxed it. r²SCAN at 500 eV (PAW, Γ point, dipole correction) then relaxed it for up to 12 steps, towards 0.12 eV/Å. Atoms tagged 0 stayed where the potentials put them, and those tagged 2 moved as one body. The undoped stacks' and crystalline oxides' values were calculated beforehand in the DFT code, with the same PAW files. A threshold shift is the vacuum step of a blank, which is the same stack with a layer of HfO₂, less this stack's.", "check_against_measurements": "This method missed its check: for six elements, differences between mean shifts were 0.32 V off, where 0.25 was allowed and predicting no change gives 0.44. That supports a large change's direction, and not its size. The other quantities are unchecked. No measured shift was compared for Ca. Measured with Sr alone, in other stacks: the most negative of five caps of unknown dose (Kirsch et al., Applied Physics Letters, 2008), whose shifts were 0.25 to 0.6 V in size (Sivasubramani et al., VLSI Symposium 2007).", "limits": "There is no silicon channel, gate metal or fixed charge, and the layer was put at the interface by hand. The potentials have no explicit long-range electrostatics. PET-MAD's energies favour large dipoles more than r²SCAN's do, so it probably exaggerates differences between layers. The slab's free faces can set its gap. The melt's height is fixed by an assumed volume for each oxide, which the added thickness mostly repeats.", "note": "This is one small glass. Its step scatters from glass to glass by 0.6 to 1.2 V, depending on the layer, so only the mean of many is a prediction. A state's shares are as the DFT code divides it among the atoms, and another division would give other shares.", "zero_of_the_shifts": "The blank only adds HfO₂ to HfO₂, which should shift nothing, yet its vacuum step lies 0.26 ± 0.05 V from that of the stack with no layer, for an unknown cause. So the zero of these shifts is unsure by about that much, and those from the blank were mostly more negative than the measured ones.", "threshold_shift_of_all_cells_V": {"mean": -1.178, "standard_error": 0.075, "cells": 127, "mean_from_the_stack_with_no_layer": -0.917}, "r2SCAN": {"vacuum_step_hafnia_less_silica_eV": 0.788, "slab_gap_eV": 2.9, "highest_filled_state_shares": {"O": 0.93, "Si": 0.0, "Hf": 0.04, "Ca": 0.02, "Sr": 0.0}, "lowest_empty_state_shares": {"O": 0.68, "Si": 0.24, "Hf": 0.0, "Ca": 0.01, "Sr": 0.06}, "threshold_shift_V": -2.381, "largest_force_left_eV_per_angstrom": 0.718, "dopants": {"Ca": {"effective_coordination_number": 4.1, "oxygen_bond_angstrom": 2.273, "share_of_its_oxygens_on_Si": 0.8, "share_of_its_oxygens_on_Hf": 0.2}, "Sr": {"effective_coordination_number": 5.14, "oxygen_bond_angstrom": 2.519, "share_of_its_oxygens_on_Si": 0.7, "share_of_its_oxygens_on_Hf": 0.4}}, "Si_O_Si_bridges": 40, "oxygens_on_one_Si": 16, "O_O_bonds": 0}, "structure_from_the_learned_potentials": {"cell_angstrom": [10.5, 10.5, 29.0], "elements": "O O O Si O Si O Si O O O Si Si O Si O Si O O Si O O O Si Si O O O Si Si O Si O Si O Si O Si O Si O O Si O Si O O O O Si O O O O O O O O O O Si O Si O Si O O O O O Si O O O O O Hf O Hf Hf Hf Hf O O O O Hf O O Hf O O Hf O O Hf O O Hf O O O Hf O O O O Hf O Hf Hf O O O Hf O Hf O Hf O Hf O O Hf O O O O O O O O O O Hf Hf O Hf O Hf O O Hf O Ca O O O Ca Sr O O O Sr Sr O Ca Ca O Sr", "tags": "0001011001011100000101101101110001101010100110110100101011000011010100011111211122112121222222122211211121212212221112121112222121121121221221121111111111111111", "positions_angstrom": [[5.747, 2.725, 7.821], [1.735, 3.892, 5.852], [0.318, 4.396, 7.998], [6.252, 3.054, 9.329], [6.294, 5.914, 7.681], [3.766, 4.383, 10.798], [2.509, 4.638, 9.805], [0.259, 4.372, 6.371], [9.318, 0.576, 5.59], [4.266, 0.073, 13.931], [5.131, 6.697, 5.585], [10.156, 10.088, 11.411], [0.952, 4.984, 9.404], [10.411, 4.564, 10.542], [8.843, 1.992, 6.25], [10.344, 5.91, 5.968], [7.461, 5.685, 8.783], [9.013, 8.357, 6.23], [1.593, 8.544, 7.954], [7.506, 2.842, 11.838], [6.5, 4.325, 5.63], [5.393, 8.894, 10.215], [1.183, 2.325, 11.182], [5.953, 2.95, 6.232], [1.343, 8.128, 9.497], [6.909, 2.124, 13.112], [3.918, 0.04, 8.817], [3.333, 3.78, 12.231], [3.923, 9.375, 15.013], [4.173, 8.935, 9.204], [9.634, 3.344, 5.761], [9.035, 6.769, 6.432], [1.346, 0.962, 8.623], [2.28, 3.887, 13.593], [6.292, 7.022, 12.621], [6.416, 5.857, 6.051], [0.184, 8.83, 10.356], [2.049, 9.017, 6.472], [9.111, 2.927, 12.009], [10.226, 0.905, 8.654], [7.168, 6.449, 10.176], [4.352, 7.884, 7.924], [3.193, 3.701, 6.58], [0.967, 6.59, 9.363], [6.315, 5.885, 11.539], [0.735, 9.336, 5.614], [2.852, 8.424, 10.132], [4.689, 5.746, 11.067], [9.304, 1.963, 7.82], [7.629, 1.004, 16.564], [8.743, 6.346, 8.005], [9.842, 10.011, 7.927], [0.761, 4.151, 13.019], [4.4, 3.028, 5.667], [0.789, 10.371, 12.458], [3.531, 5.275, 7.061], [4.849, 3.45, 10.034], [2.337, 2.369, 14.214], [7.236, 1.981, 5.915], [2.794, 10.474, 6.579], [9.833, 9.723, 6.327], [7.792, 6.409, 5.477], [0.153, 3.397, 11.681], [7.448, 10.314, 17.705], [3.943, 6.858, 6.687], [9.712, 0.668, 10.164], [7.516, 4.09, 9.1], [2.606, 9.73, 15.958], [2.828, 7.73, 5.874], [3.059, 2.506, 7.702], [2.815, 0.906, 7.932], [6.974, 2.095, 10.43], [0.705, 2.568, 17.847], [0.627, 5.103, 17.837], [2.262, 7.995, 19.796], [7.567, 7.844, 17.894], [0.512, 5.584, 23.093], [3.905, 2.601, 17.816], [9.383, 3.918, 17.92], [0.48, 1.274, 19.376], [2.263, 8.248, 21.988], [7.51, 5.584, 23.093], [9.299, 7.976, 19.87], [5.819, 0.143, 19.599], [7.512, 6.837, 21.509], [2.28, 2.705, 19.907], [9.261, 8.248, 21.991], [5.819, 2.694, 19.73], [7.509, 4.113, 21.705], [5.758, 2.997, 21.995], [0.51, 9.363, 21.705], [9.259, 4.436, 23.52], [7.512, 0.332, 23.099], [7.509, 1.586, 21.517], [7.771, 2.238, 17.681], [0.511, 0.331, 23.099], [5.766, 9.685, 23.52], [2.261, 4.434, 23.522], [2.25, 3.974, 18.336], [2.218, 0.2, 19.517], [7.514, 9.365, 21.702], [5.709, 5.468, 19.53], [7.523, 6.441, 19.351], [9.304, 5.476, 19.526], [5.756, 1.629, 23.471], [3.639, 8.023, 14.167], [2.259, 6.877, 23.46], [0.531, 6.553, 19.368], [5.761, 6.879, 23.463], [4.01, 5.584, 23.091], [5.645, 4.014, 18.03], [4.007, 4.111, 21.703], [9.259, 9.683, 23.523], [9.262, 1.627, 23.471], [2.232, 9.281, 17.97], [9.352, 3.507, 16.005], [5.651, 9.115, 18.033], [2.258, 1.624, 23.474], [9.288, 9.086, 18.219], [5.758, 4.438, 23.517], [4.036, 1.27, 19.387], [7.52, 4.889, 17.898], [8.775, 0.45, 15.605], [2.259, 2.994, 21.998], [0.51, 6.836, 21.508], [4.011, 6.837, 21.507], [2.263, 9.682, 23.518], [5.617, 4.073, 16.021], [9.263, 6.877, 23.465], [9.212, 0.113, 19.596], [0.464, 7.921, 17.846], [0.511, 1.584, 21.516], [3.89, 5.152, 17.849], [3.928, 7.822, 17.792], [9.259, 2.996, 21.997], [3.96, 6.609, 19.408], [4.008, 1.585, 21.516], [5.764, 8.248, 21.989], [5.678, 7.973, 19.791], [4.013, 0.331, 23.098], [4.015, 9.364, 21.704], [9.273, 2.693, 19.781], [7.503, 1.255, 19.489], [0.511, 4.111, 21.706], [4.235, 7.894, 12.116], [4.058, 10.37, 17.94], [5.327, 9.074, 15.903], [6.932, 4.426, 11.89], [4.304, 2.135, 15.485], [7.789, 8.942, 9.952], [2.854, 4.906, 14.632], [6.364, 1.374, 15.694], [2.253, 5.424, 19.764], [4.384, 6.28, 15.646], [0.423, 1.459, 15.582], [0.407, 10.411, 17.738], [7.461, 3.532, 14.904], [2.579, 1.087, 12.364], [8.697, 9.663, 11.964], [6.979, 10.297, 13.813]]}, "structure_after_r2SCAN": {"cell_angstrom": [10.5, 10.5, 29.0], "elements": "O O O Si O Si O Si O O O Si Si O Si O Si O O Si O O O Si Si O O O Si Si O Si O Si O Si O Si O Si O O Si O Si O O O O Si O O O O O O O O O O Si O Si O Si O O O O O Si O O O O O Hf O Hf Hf Hf Hf O O O O Hf O O Hf O O Hf O O Hf O O Hf O O O Hf O O O O Hf O Hf Hf O O O Hf O Hf O Hf O Hf O O Hf O O O O O O O O O O Hf Hf O Hf O Hf O O Hf O Ca O O O Ca Sr O O O Sr Sr O Ca Ca O Sr", "tags": "0001011001011100000101101101110001101010100110110100101011000011010100011111211122112121222222122211211121212212221112121112222121121121221221121111111111111111", "positions_angstrom": [[5.747, 2.725, 7.821], [1.735, 3.892, 5.852], [0.318, 4.396, 7.998], [6.257, 3.041, 9.326], [6.294, 5.914, 7.681], [3.8, 4.397, 10.747], [2.545, 4.641, 9.742], [0.259, 4.372, 6.371], [9.318, 0.576, 5.59], [4.268, -0.519, 13.33], [5.131, 6.697, 5.585], [10.108, 10.059, 11.39], [0.974, 4.975, 9.408], [10.467, 4.554, 10.571], [8.843, 1.992, 6.25], [10.344, 5.91, 5.968], [7.461, 5.685, 8.783], [9.013, 8.357, 6.23], [1.593, 8.544, 7.954], [7.524, 2.752, 11.756], [6.5, 4.325, 5.63], [5.47, 8.899, 10.136], [1.206, 2.287, 11.07], [5.953, 2.95, 6.232], [1.383, 8.116, 9.498], [6.884, 1.986, 12.967], [3.918, 0.04, 8.817], [3.362, 3.936, 12.213], [3.942, 9.039, 14.675], [4.21, 8.94, 9.19], [9.634, 3.344, 5.761], [9.035, 6.769, 6.432], [1.346, 0.962, 8.623], [2.35, 3.659, 13.559], [6.282, 6.88, 12.668], [6.416, 5.857, 6.051], [0.26, 8.864, 10.347], [2.049, 9.017, 6.472], [9.132, 2.887, 11.977], [10.226, 0.905, 8.654], [7.22, 6.452, 10.179], [4.352, 7.884, 7.924], [3.193, 3.701, 6.58], [0.975, 6.587, 9.363], [6.354, 5.825, 11.509], [0.735, 9.336, 5.614], [2.897, 8.426, 10.111], [4.769, 5.732, 10.91], [9.304, 1.963, 7.82], [7.67, 0.792, 16.199], [8.743, 6.346, 8.005], [9.842, 10.011, 7.927], [0.835, 4.006, 13.03], [4.4, 3.028, 5.667], [0.671, 10.424, 12.48], [3.531, 5.275, 7.061], [4.84, 3.368, 10.036], [2.495, 2.047, 13.846], [7.236, 1.981, 5.915], [2.794, 10.474, 6.579], [9.833, 9.723, 6.327], [7.792, 6.409, 5.477], [0.195, 3.337, 11.669], [7.716, 10.06, 17.286], [3.943, 6.858, 6.687], [9.684, 0.649, 10.145], [7.516, 4.09, 9.1], [2.725, 9.616, 15.605], [2.828, 7.73, 5.874], [3.059, 2.506, 7.702], [2.815, 0.906, 7.932], [7.027, 2.025, 10.323], [0.944, 2.344, 17.476], [0.88, 4.904, 17.468], [2.493, 7.764, 19.411], [7.787, 7.606, 17.5], [0.74, 5.348, 22.71], [4.154, 2.374, 17.459], [9.677, 3.728, 17.572], [0.686, 1.053, 19.001], [2.491, 8.012, 21.605], [7.739, 5.348, 22.71], [9.506, 7.728, 19.498], [6.061, -0.087, 19.168], [7.74, 6.601, 21.126], [2.517, 2.477, 19.512], [9.489, 8.012, 21.608], [6.04, 2.458, 19.385], [7.737, 3.877, 21.322], [5.986, 2.761, 21.612], [0.738, 9.127, 21.322], [9.488, 4.2, 23.137], [7.74, 0.096, 22.716], [7.737, 1.35, 21.134], [7.834, 2.051, 17.275], [0.739, 0.095, 22.716], [5.994, 9.449, 23.137], [2.489, 4.198, 23.14], [2.502, 3.755, 17.932], [2.408, -0.031, 19.146], [7.742, 9.129, 21.319], [5.971, 5.236, 19.189], [7.774, 6.216, 18.978], [9.556, 5.245, 19.175], [5.984, 1.393, 23.088], [3.49, 7.618, 14.019], [2.487, 6.641, 23.078], [0.779, 6.323, 18.999], [5.989, 6.643, 23.08], [4.238, 5.348, 22.708], [5.935, 3.778, 17.716], [4.236, 3.875, 21.32], [9.487, 9.447, 23.14], [9.49, 1.391, 23.088], [2.418, 9.054, 17.637], [9.666, 3.348, 15.685], [5.845, 8.887, 17.647], [2.486, 1.388, 23.091], [9.492, 8.845, 17.87], [5.986, 4.202, 23.134], [4.247, 1.04, 19.014], [7.782, 4.677, 17.533], [8.775, 0.509, 15.092], [2.487, 2.758, 21.615], [0.739, 6.6, 21.125], [4.239, 6.601, 21.125], [2.491, 9.446, 23.135], [5.887, 3.866, 15.688], [9.491, 6.641, 23.082], [9.415, -0.128, 19.244], [0.677, 7.7, 17.486], [0.739, 1.348, 21.133], [4.176, 4.914, 17.512], [4.134, 7.58, 17.399], [9.487, 2.76, 21.614], [4.203, 6.371, 19.035], [4.236, 1.349, 21.133], [5.992, 8.012, 21.606], [5.893, 7.757, 19.389], [4.241, 0.095, 22.715], [4.244, 9.128, 21.322], [9.482, 2.451, 19.37], [7.732, 1.034, 19.114], [0.739, 3.875, 21.323], [4.299, 7.902, 12.058], [4.243, 10.105, 17.602], [5.404, 8.793, 15.458], [6.938, 4.335, 11.783], [4.447, 2.143, 15.183], [7.83, 8.937, 9.787], [2.963, 4.336, 14.873], [6.272, 0.986, 15.491], [2.497, 5.188, 19.378], [4.65, 6.015, 15.334], [0.58, 1.105, 15.224], [0.574, 10.189, 17.358], [7.774, 3.29, 14.712], [2.615, 0.832, 12.059], [8.662, 9.534, 11.833], [6.911, 10.043, 13.578]]}, "run_times": ["melt and quench of 2 cells with the learned potential PET-MAD, 64 runs (160 atoms): 1,929 to 5,325 s each on 4 vCPUs (AMD EPYC, Intel Xeon).", "r²SCAN relaxation, 127 runs (160 atoms): 106 to 887 s each on 16 vCPUs (AMD EPYC, Intel Xeon).", "HSE06 single point, 4 runs (160 atoms): 398 to 723 s each on 16 vCPUs (AMD EPYC, Intel Xeon)."]}